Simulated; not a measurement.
{"formula": "Sr3In2Sn2", "space_group": "C2/m", "property": "plasma frequency and Fermi velocity", "method": {"name": "r²SCAN", "program": "The DFT code and BoltzTraP2 26.3.1", "known_error": "In our tests on 28 metals, its plasma frequencies missed the measured ones by 13% in the median and were mostly too high, most of all in the magnets Fe and FeSn, at 1.7 and 2.6 times the measured."}, "notes": ["BoltzTraP2 interpolated the bands from 239 irreducible k-points. The sums over the Fermi surface are at 300 K, without spin–orbit coupling. The plasma frequency is Drude's, unscreened. All electrons are taken to have one mean free path λ, which isn't calculated. Correlations that make electrons heavier are left out."], "caution": "The crystal's structure or ground state is in some doubt; see the notes after the results.", "structure": {"cell": {"a": 12.281, "b": 4.903, "c": 8.671, "beta": 113.78}, "sites": [["Sr", "2a", 0, 0, 0], ["Sr", "4i", 0.1753, 0, 0.6312], ["In", "4i", 0.3126, 0, 0.0597], ["Sn", "4i", 0.4659, 0, 0.6529]], "relaxed_in": "r²SCAN", "starting_structure": "a calculated one from the Alexandria database"}, "values": {"plasma_frequency_eV": 2.68, "rms_fermi_velocity_1e5_m_per_s": 5.26, "resistivity_times_mean_free_path_1e-16_ohm_m2": 37.4, "lowest_plasma_frequency_eV": 1.81, "highest_plasma_frequency_eV": 3.41, "resistivity_times_mean_free_path_along_best_axis_1e-16_ohm_m2": 24.0, "resistivity_times_mean_free_path_along_worst_axis_1e-16_ohm_m2": 74.8}, "ground_state": {"method": "r²SCAN", "program": "dft", "energy_above_hull_meV_per_atom": 63, "magnetic_order": "none"}, "notes_on_the_results": {"notes": ["The plasma frequency is 3.41 eV along b, 2.57 at 5° from c and 1.81 at 5° from the normal to the bc plane, with a root mean square of 2.68. On their own k-mesh, these sums have 0.34 states per eV and atom at the Fermi level.", "The resistivity times λ is 24.0 × 10⁻¹⁶ Ω m² along b, 39.8 at 2° from c and 74.8 at 2° from the normal to the bc plane, with a harmonic mean of 37.4.", "The remaining notes are on the crystal's structure and ground state.", "Another structure of this formula, one built by analogy with a form of Sr₃Al₂Sn₂, in space group Immm, lies 33 meV per atom below the crystal."]}, "run_times": {"this_property": ["r²SCAN single point with band energies, 3 runs (7 atoms, 200 k-points): from 8 s (bands at 239 k-points) to 26 s (bands at 320 k-points) on 16 vCPUs, summing to 48 s.", "BoltzTraP2, band interpolation and Boltzmann transport, 2 runs (7 atoms, 5 bands): 4 s (112 irreducible k-points) and 4 s (239 irreducible k-points) on 4 vCPUs (AMD EPYC).", "Together these used 13 vCPU-minutes."]}}